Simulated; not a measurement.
{"formula": "Li8PbO6", "space_group": "R-3", "property": "infrared spectrum", "method": {"name": "r²SCAN, from the harmonic vibrations at Γ and the Born charges", "program": "dft", "known_error": "In our tests of r²SCAN on 200 measured infrared and Raman lines of 41 crystals, half of the frequencies were within 1.6% and nine in ten within 7%, soft ones worst, but no intensity was compared with a measurement."}, "notes": ["By symmetry, the optical modes are 7Ag + 7Eg, seen in Raman spectra alone; and 7Au + 7Eu, seen in infrared spectra alone.", "Only a few kinds of bond are examined in naming a mode's motion, so it may also stretch others.", "The lines are at their harmonic, transverse frequencies. Stability away from Γ wasn't calculated. Intensities are areas, averaged over directions and for a mole of the formula as it's written. A relative one has the largest as 100, and is null where symmetry forbids the line. Brackets give the direction of the field that is absorbed. Only the main shares of the kinetic energy are given.", "The values leave out spin–orbit coupling.", "The remaining notes are on the crystal's structure and ground state.", "The gap in r²SCAN is typically 20 to 30% too narrow, by our tests."], "structure": {"cell": {"a": 5.521, "c": 15.626}, "sites": [["Li", "6c", 0, 0, 0.3491], ["Li", "18f", 0.0199, 0.3712, 0.8787], ["Pb", "3a", 0, 0, 0], ["O", "18f", 0.0083, 0.3559, 0.7507]], "relaxed_in": "r²SCAN", "starting_structure": "a measured one from the Crystallography Open Database"}, "values": {"infrared_active_lines": 14, "strongest_line_cm-1": 533, "its_intensity_km_per_mol": 2079, "total_intensity_km_per_mol": 7995, "highest_polar_longitudinal_frequency_cm-1": 730, "lines": [{"frequency_cm-1": 172, "symmetry": "Ag", "relative_intensity": null, "raman_active": true, "kinetic_energy": "Li 71%, O 29%"}, {"frequency_cm-1": 187, "symmetry": "Eu (⊥ c)", "relative_intensity": 27, "raman_active": false, "kinetic_energy": "O 51%, Pb 30%, Li 18%"}, {"frequency_cm-1": 187, "symmetry": "Eg", "relative_intensity": null, "raman_active": true, "kinetic_energy": "O 60%, Li 40%"}, {"frequency_cm-1": 208, "symmetry": "Au (∥ c)", "relative_intensity": 1, "raman_active": false, "kinetic_energy": "Li 63%, Pb 28%"}, {"frequency_cm-1": 251, "symmetry": "Eu (⊥ c)", "relative_intensity": 42, "raman_active": false, "kinetic_energy": "Li 70%, O 25%"}, {"frequency_cm-1": 277, "symmetry": "Au (∥ c)", "relative_intensity": 60, "raman_active": false, "kinetic_energy": "O 67%, Li 23%"}, {"frequency_cm-1": 283, "symmetry": "Eu (⊥ c)", "relative_intensity": 11, "raman_active": false, "kinetic_energy": "O 65%, Li 32%"}, {"frequency_cm-1": 291, "symmetry": "Eg", "relative_intensity": null, "raman_active": true, "kinetic_energy": "Li 53%, O 47%", "motion": "stretches Li–O"}, {"frequency_cm-1": 342, "symmetry": "Au (∥ c)", "relative_intensity": 4, "raman_active": false, "kinetic_energy": "O 69%, Li 31%"}, {"frequency_cm-1": 345, "symmetry": "Eg", "relative_intensity": null, "raman_active": true, "kinetic_energy": "Li 57%, O 43%"}, {"frequency_cm-1": 373, "symmetry": "Ag", "relative_intensity": null, "raman_active": true, "kinetic_energy": "O 75%, Li 25%"}, {"frequency_cm-1": 389, "symmetry": "Eu (⊥ c)", "relative_intensity": 22, "raman_active": false, "kinetic_energy": "Li 83%, O 15%", "motion": "stretches Li–O"}, {"frequency_cm-1": 390, "symmetry": "Eg", "relative_intensity": null, "raman_active": true, "kinetic_energy": "O 53%, Li 47%"}, {"frequency_cm-1": 400, "symmetry": "Ag", "relative_intensity": null, "raman_active": true, "kinetic_energy": "O 54%, Li 46%"}, {"frequency_cm-1": 413, "symmetry": "Au (∥ c)", "relative_intensity": 23, "raman_active": false, "kinetic_energy": "Li 60%, O 40%", "motion": "stretches Li–O"}, {"frequency_cm-1": 429, "symmetry": "Ag", "relative_intensity": null, "raman_active": true, "kinetic_energy": "Li 60%, O 40%", "motion": "stretches Li–O"}, {"frequency_cm-1": 449, "symmetry": "Eu (⊥ c)", "relative_intensity": 11, "raman_active": false, "kinetic_energy": "Li 57%, O 43%"}, {"frequency_cm-1": 454, "symmetry": "Eg", "relative_intensity": null, "raman_active": true, "kinetic_energy": "O 60%, Li 40%"}, {"frequency_cm-1": 514, "symmetry": "Au (∥ c)", "relative_intensity": 38, "raman_active": false, "kinetic_energy": "Li 84%", "motion": "stretches Li–O"}, {"frequency_cm-1": 518, "symmetry": "Eg", "relative_intensity": null, "raman_active": true, "kinetic_energy": "Li 69%, O 31%"}, {"frequency_cm-1": 523, "symmetry": "Ag", "relative_intensity": null, "raman_active": true, "kinetic_energy": "Li 70%, O 30%"}, {"frequency_cm-1": 526, "symmetry": "Au (∥ c)", "relative_intensity": 5, "raman_active": false, "kinetic_energy": "O 62%, Li 36%"}, {"frequency_cm-1": 533, "symmetry": "Eu (⊥ c)", "relative_intensity": 100, "raman_active": false, "kinetic_energy": "O 63%, Li 35%"}, {"frequency_cm-1": 574, "symmetry": "Ag", "relative_intensity": null, "raman_active": true, "kinetic_energy": "Li 80%, O 20%"}, {"frequency_cm-1": 592, "symmetry": "Eu (⊥ c)", "relative_intensity": 40, "raman_active": false, "kinetic_energy": "Li 89%", "motion": "stretches Li–O"}, {"frequency_cm-1": 602, "symmetry": "Au (∥ c)", "relative_intensity": 2, "raman_active": false, "kinetic_energy": "Li 87%", "motion": "stretches Li–O"}, {"frequency_cm-1": 619, "symmetry": "Ag", "relative_intensity": null, "raman_active": true, "kinetic_energy": "O 53%, Li 47%", "motion": "stretches Li–O"}, {"frequency_cm-1": 619, "symmetry": "Eg", "relative_intensity": null, "raman_active": true, "kinetic_energy": "Li 95%", "motion": "stretches Li–O"}]}, "ground_state": {"method": "r²SCAN", "program": "dft", "energy_above_hull_meV_per_atom": 0, "magnetic_order": "none"}, "notes_on_the_results": {"notes": ["The Born charges, as means over directions and each element's atoms, are 1.00 for Li, 3.65 for Pb and −1.95 for O. A line's dipole needn't follow from the mean Born charges, since their principal values run from −2.43 to −1.67 for O."]}, "run_times": {"this_property": ["r²SCAN DFPT Γ-point phonons, permittivity and Born charges with their ground state (15 atoms, 4×4×4 k-mesh, further k-points of its own for the field's response): 15 s on 16 vCPUs (AMD EPYC)."]}}